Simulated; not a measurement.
{"step": "NH* + O* → OH* + N*", "face": "Mo(111)", "about": "Part of a network of reactions for the thermal atomic layer deposition of Mo on itself. The slab was cut from the crystal at rev-vdW-DF2's lattice (a = 3.149 Å), and is 9.7 Å thick, with its lowest 50% of atoms held. In rev-vdW-DF2 its surface energy is 8% above that of the lowest face that was tried, (110). In rev-vdW-DF2's tests of this slab with Cl, CO and an adatom, a finer k-mesh than the energies' moved an energy of adsorption by up to 0.03 eV (1.5%), a wider cell (where the site was the same) by 0.010 eV (0.6%), and more held layers by 0.06 eV (3.7%), where the percentages are of those energies' mean size.", "method": "Plane-wave PAW DFT in our DFT code. rev-vdW-DF2 made the structures and vibrations, from starts that learned potentials proposed, and r²SCAN+rVV10, optB88-vdW and RPBE are single points on those structures. optB88-vdW is close kin to rev-vdW-DF2, so their agreement shows little, and RPBE has no dispersion, so it binds large fragments too weakly. A star marks what is adsorbed. Each fragment is alone in its cell on a clean face, where a film that grows is crowded and rough. Energies are electronic, with no zero-point energy unless they say so. The slab is Mo84, with its lowest 42 atoms held, in a cell of 1.20 nm² by 25 Å, with a dipole correction. Its k-mesh is 2×2 shifted for structures and 3×3 shifted for energies, which are extrapolated from a Gaussian smearing of 0.2 eV. Each energy had a search for lower electronic states. rev-vdW-DF2's also tested for a magnet, and the other methods have spin only where it found one. Wavenumbers are with the slab held still, so by the reduced mass the stretch of a bond to one of its atoms is too low, by up to about half where that atom is much the lighter. Reactants and products are each at their lowest found, and apart, from runs that aren't among those timed here. Atoms count as bonded within 1.22 times the sum of their covalent radii plus 0.1 Å, and hollows of different stacking aren't told apart.", "search": "The learned potential PET-MAD began 18 scans and 40 guesses with the bonds half made, and refined the lowest, which it also tried at 24 other places. Another learned potential climbed from 32 copies of the lowest tops. DFT tried 1 of the lowest paths, and a lower one may exist. Moves between sites and conformers are taken to be faster than the step. One calculator jumped between all these structures, which is the likely cause of any warning on its trajectory's energy.", "known_errors": ["Against 15 barriers of small molecules on Ru, Rh, Ir and NiAl, derived from measurements (three are those of functionals that match molecular beams, one of them RPBE), the mean absolute error was 0.41 eV (46% of the mean size) in rev-vdW-DF2, 0.50 (55%) in r²SCAN+rVV10, 0.35 (39%) in optB88-vdW and 0.16 (18%) in RPBE. On average rev-vdW-DF2 put the 7 from the gas 0.56 eV (77%) too low, the 5 splittings on the surface 0.29 eV (31%) too low and the 3 recombinations 0.28 eV (22%) too high. In rev-vdW-DF2, 29 differences between them of over 0.2 eV (0.87 on average) were 58% off, and 86% had the right sign. So rev-vdW-DF2 missed our pass mark (0.2 eV and 25%, with differences under 50% off and 85% right in sign). RPBE met it. Trends between faces are barely tested. No measured case had a halogen, a precursor or a large ligand, or was on Mo or a silicide.", "A random 162 steps were searched again on PET-MAD alone, about three times as hard and from another seed. In rev-vdW-DF2 its top was over 0.1 eV lower (about 14% of a typical barrier) in 24, and that much higher in 11. Only 10 of the lower ones were converged saddles that lead to the products, and those were at most 0.5 eV lower.", "As a test of the program alone, VASP made r²SCAN+rVV10 single points on the same structures for 1099 steps of smaller fragments without spin. Its barriers differed from our DFT code's by a mean 0.004 eV (0.6% of their mean size), and by at most 0.03."], "outcome": "The top is a saddle that was converged on DFT's forces, with a negative curvature along its mode. DFT relaxations from its two sides gave the structures before and after it. Those could stop at 0.05 eV/Å, so either may be a shelf and no true minimum.", "top_above_the_reactants_eV": {"rev-vdW-DF2": 0.59, "r²SCAN+rVV10": 0.61, "optB88-vdW": 0.6, "RPBE": 0.45, "range": "0.16 eV, 28% of their mean size (0.02 eV without RPBE)"}, "reaction_energy_eV": {"rev-vdW-DF2": 0.25, "r²SCAN+rVV10": 0.23, "optB88-vdW": 0.23, "RPBE": 0.0, "range": "0.25 eV, 141% of their mean size (0.02 eV without RPBE)", "signs": "too near zero to tell"}, "rates": {"about": "By transition-state theory, at kT/h over the highest in free energy of the top and the two sides, with no tunnelling, diffusion or count of equivalent paths. Where two fragments meet, a constant is per site, and is to be multiplied by both coverages. The adsorbate's atoms vibrate harmonically on a rigid slab, with imaginary modes and those under 50 cm⁻¹ raised to that, which understates the entropy of what is loosely bound.", "°C": [200, 300, 400], "forward": {"rev-vdW-DF2_zero_point_change_to_the_top_eV": -0.12, "rev-vdW-DF2_prefactor_over_the_top_at_300_°C_per_s": "7.0e+12", "log10_rate_constant_per_s": {"rev-vdW-DF2": [7.9, 8.8, 9.4], "r²SCAN+rVV10": [7.6, 8.5, 9.2], "optB88-vdW": [7.7, 8.6, 9.3], "RPBE": [9.4, 10.0, 10.4], "range": [1.8, 1.5, 1.2], "range_without_RPBE": [0.3, 0.3, 0.2]}}, "backward": {"rev-vdW-DF2_zero_point_change_to_the_top_eV": -0.12, "rev-vdW-DF2_prefactor_over_the_top_at_300_°C_per_s": "2.8e+12", "log10_rate_constant_per_s": {"rev-vdW-DF2": [10.2, 10.6, 10.9], "r²SCAN+rVV10": [9.6, 10.1, 10.5], "optB88-vdW": [9.8, 10.2, 10.6], "RPBE": [8.9, 9.6, 10.0], "range": [1.3, 1.0, 0.9], "range_without_RPBE": [0.6, 0.5, 0.4]}}}, "in_rev-vdW-DF2": {"apart": {"NH*": "N to 4 Mo", "O*": "O to 4 Mo", "N*": "N to 4 Mo", "OH*": "O to 2 Mo"}, "along_the_path": {"before": {"eV_against_the_top_on_the_structures_mesh": -0.5, "parting_N1–H2_Å": 1.03, "forming_H2–O3_Å": 2.61, "bonded": "N to 4 Mo; O to 2 Mo"}, "top": {"eV_against_the_top_on_the_structures_mesh": 0.0, "parting_N1–H2_Å": 1.28, "forming_H2–O3_Å": 1.29, "bonded": "N to 4 Mo; O to 2 Mo"}, "after": {"eV_against_the_top_on_the_structures_mesh": -0.45, "parting_N1–H2_Å": 2.39, "forming_H2–O3_Å": 0.98, "bonded": "N to 4 Mo; O to 2 Mo"}}, "at_the_top": {"bonds_to_the_slab_Å": {"N1–Mo(s)": [2.1, 2.15, 2.18, 2.18], "O3–Mo(s)": [2.02, 2.1]}, "own_bonds_Å": {"N1–H2": 1.28}, "bader_charge_e": -1.95, "bader_charges_e": {"N1": -1.36, "H2": 0.51, "O3": -1.1}, "work_function_eV": {"clean": 4.27, "with_it": 4.36}, "d_band_centre_of_the_bonded_atoms_when_clean_eV": -0.16, "largest_move_of_a_slab_atom_Å": 0.16, "wavenumbers_cm-1": "1389i 268 277 351 402 506 633 1144 1286", "structure_Å": "N1 0.00 0.00 0.40; H2 -1.01 -0.50 1.01; O3 -2.21 -0.95 1.13; Mo(s) -0.59 -0.76 -1.53; Mo(s) 1.19 1.33 -0.70; Mo(s) 1.78 -1.20 0.02; Mo(s) -1.36 1.66 0.02; Mo(s) -3.18 -0.28 -0.62; Mo(s) -2.20 -2.67 0.07"}}, "run_times": ["a search for a fragment's poses with the learned potential PET-MAD (86 atoms): 74 s on 16 vCPUs (AMD EPYC).", "a search for a step's saddles with the learned potential PET-MAD (87 atoms): 491 s on 16 vCPUs (Intel Xeon).", "rev-vdW-DF2 search for a saddle and its ends in our DFT code, with the learned potential PET-MAD choosing the steps (87 atoms): 399 s on 16 vCPUs (AMD EPYC).", "rev-vdW-DF2 relaxation of a slab in our DFT code (84 atoms): 71 s on 16 vCPUs (Intel Xeon).", "rev-vdW-DF2 single point on a slab in our DFT code, with a search for lower electronic states, 3 runs (84 to 87 atoms): 55 to 929 s each on 16 vCPUs (AMD EPYC, Intel Xeon).", "r²SCAN+rVV10 single point on a slab in our DFT code, with a search for lower electronic states, 2 runs (84 to 87 atoms): 183 to 753 s each on 16 vCPUs (AMD EPYC, Intel Xeon).", "optB88-vdW single point on a slab in our DFT code, with a search for lower electronic states, 2 runs (84 to 87 atoms): 81 to 84 s each on 16 vCPUs (Intel Xeon).", "RPBE single point on a slab in our DFT code, with a search for lower electronic states, 2 runs (84 to 87 atoms): 81 to 168 s each on 16 vCPUs (Intel Xeon).", "searches for saddles and their ends with a learned potential, and not DFT (87 atoms): 11 s on one shared H100.", "rev-vdW-DF2 force constants of an adsorbate by finite differences in our DFT code (87 atoms): 585 s on 16 vCPUs (Intel Xeon)."]}